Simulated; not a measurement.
{"formula": "Ni4Rh4Ga", "space_group": "I4/mmm", "property": "orbital make-up of the electronic states", "method": {"name": "r²SCAN, with Löwdin's projections of the states", "program": "our DFT code", "known_error": "In our tests on 61 crystals, our DFT code and VASP agreed within 0.05 eV on a centre and 1 point on a share nine times in ten, but another choice of orbitals often changes a share by 10 to 60% of itself, and typically moves a centre by 0.1 eV, or by 0.3 for an early metal's d and 0.7 for a metal's p."}, "notes": ["Our DFT code projects the states on free atoms' orbitals, made orthogonal by Löwdin's method, and our own script averages over energy, so counts and shares are approximate.", "A shell's centre is the mean energy of the middle 80% of its filled states, over all its element's atoms, and its marks are the means around their 10% and 90% points. Its count includes its share of the bonds, so a formally empty shell has one too.", "Energies are from the Fermi level, and states are counted down to −12 eV, or −17 for Ga 4s and Ga 4p. A shell may have gaps between its marks, so its centre is a mean and needn't be a level. Weight in a distant band can pull a mark far out, and the centre too.", "Densities of states are of both spins, and are converged to about 5%, except beside narrow peaks and in dips. Those at the Fermi level are averaged over about 0.1 eV, so beside a steep edge they take in its tail.", "The rest of the states lies in shells that aren't named, such as most elements' outer s, or in no orbital, as between the atoms. Most metals' empty p shells aren't projected on, so their neighbours' counts and shares take in part of that weight.", "The remaining notes are on the crystal's structure and ground state.", "r²SCAN can give a metal moments that are too large, or that the real one lacks, and can choose the wrong order."], "caution": "The crystal's structure or ground state is in some doubt; see the notes after the results.", "structure": {"cell": {"a": 7.736, "c": 3.732}, "sites": [["Ni", "8h", 0.332, 0.332, 0], ["Rh", "8i", 0.3271, 0, 0], ["Ga", "2a", 0, 0, 0]], "relaxed_in": "r²SCAN", "starting_structure": "a calculated one from the Alexandria database"}, "values": {"filled_shells": {"Ni 3d": {"electrons_per_atom": 8.8, "centre_eV": -1.93, "lower_mark_eV": -3.9, "upper_mark_eV": -0.5}, "Rh 4d": {"electrons_per_atom": 8.3, "centre_eV": -2.93, "lower_mark_eV": -5.2, "upper_mark_eV": -0.5}, "Ga 4s": {"electrons_per_atom": 1.2, "centre_eV": -7.58, "lower_mark_eV": -9.2, "upper_mark_eV": -3.2}, "Ga 4p": {"electrons_per_atom": 2.5, "centre_eV": -4.12, "lower_mark_eV": -6.5, "upper_mark_eV": -1.4}}, "states_at_the_fermi_level_per_eV_per_atom": 1.26, "mean_states_per_eV_per_atom_in_ranges_from_the_fermi_level": {"−1.5 to 0 eV": 1.75, "−0.3 to 0 eV": 1.63, "0 to 0.3 eV": 0.98, "0 to 1.5 eV": 0.67}, "shares_at_the_fermi_level_percent": {"Ni 3d": 47, "Rh 4d": 45, "Ga 4p": 2, "Ga 4s": 1, "the rest": 6}, "states_at_the_fermi_level_per_eV_per_atom_of_its_element": {"Ni 3d": 1.32, "Rh 4d": 1.29, "Ga 4s": 0.082, "Ga 4p": 0.17}}, "ground_state": {"method": "r²SCAN", "program": "our DFT code", "energy_above_hull_meV_per_atom": 87, "magnetic_order": "ferromagnetic", "kind_of_order_is_decided_in_this_method": false}, "notes_on_the_results": {"notes": ["Within 1.5 eV of the Fermi level the density of states, per eV and atom and averaged over about 0.1 eV, is highest (2.13) at the lower end of that range. Within 1.5 eV of the Fermi level it is lowest (0.29) at the upper end of that range.", "The remaining notes are on the crystal's structure and ground state.", "The magnetic order is undecided, since the lowest states are too close to rank with confidence."]}, "run_times": {"this_property": ["Our DFT code, r²SCAN single point with density of states (9 atoms, 11×11×11 k-mesh, 20×20×20 k-mesh for the density of states, spin-polarised): 89 s on 16 vCPUs (AMD EPYC)."]}}